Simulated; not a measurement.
{"formula": "Y2NiGeO6", "space_group": "P2_1/c", "property": "altermagnetism and spin splitting", "method": {"name": "r²SCAN+U (U = 2.4 eV on Ni)", "program": "dft", "known_error": "Its classing of a given order agreed with a second analysis for all 137 antiferromagnets in our tests, so it is as sure as the calculated order and structure."}, "notes": ["These values belong to the calculated collinear order, which may well not be the real one, and another order would have others.", "The remaining notes are on the crystal's structure and ground state.", "In our tests on oxides of divalent Mn or Ni, the gap in r²SCAN with a U was mostly too narrow, by up to 1.8 eV.", "r²SCAN+U can choose the wrong magnetic order, or give one to a crystal that really has none."], "caution": "Some of these results are doubtful; see the notes after them.", "values": {"is_altermagnet": false, "largest_spin_moment_within_a_sphere_μB": 1.69, "best_other_order_less_best_altermagnet_meV_per_magnetic_atom": -0.3}, "structure": {"cell": {"a": 5.244, "b": 5.552, "c": 9.119, "beta": 124.53}, "sites": [["Y", "4e", 0.2302, 0.0696, 0.7492], ["Ni", "2a", 0, 0, 0], ["Ge", "2d", 0.5, 0, 0.5], ["O", "4e", 0.1539, 0.1842, 0.4486], ["O", "4e", 0.262, 0.7097, 0.4423], ["O", "4e", 0.3683, 0.0366, 0.2607]], "relaxed_in": "r²SCAN+U (U = 2.4 eV on Ni)", "starting_structure": "a calculated one from the Open Quantum Materials Database"}, "ground_state": {"method": "r²SCAN+U", "program": "dft", "energy_above_hull_meV_per_atom": 0, "magnetic_order": "antiferromagnetic"}, "notes_on_the_results": {"notes": ["In the calculated order, spins are opposed in all of the Ni–Ni pairs at 5.24 Å and in half at 5.34 Å. The real crystal's pattern can be another.", "It isn't an altermagnet, since a translation takes one spin's atoms to the other's, which makes the two spins' bands the same at every k-point. Of the orders that were searched, the best altermagnet lies within 0.5 meV per Ni of it, which is too close to rank. That compares the best order of each sort on the structure and k-points of the search's rougher runs, and so leaves out what each gains by relaxing."]}}